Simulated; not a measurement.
{"formula": "Sr7H12At2", "space_group": "P-6", "property": "relaxed structure and formation energy", "method": {"name": "r²SCAN", "program": "our DFT code", "known_error": "On compounds other than oxides and halides in our tests, it missed measured formation enthalpies by 0.06 eV per atom and volumes by 1.6% on average."}, "notes": ["A learned potential took the relaxation's first steps, and DFT finished it. No distortion of lower symmetry was looked for, except any that an order of spins or orbitals brings, so the crystal may be unstable against one.", "The values with spin–orbit coupling rest on a further run, with no atom moved. All the others leave it out. In our tests on six compounds, our DFT code and VASP differed by 0.01 eV per atom on average in the coupling's effect on the formation energy.", "The hull is built from a list of measured and predicted phases of these elements, in the same method. Most of those were relaxed by a learned potential and then loosely by DFT, which in a few left the potential's cell as it was.", "The formation energy leaves out zero-point energy, which matters with so much hydrogen.", "A label such as Sr1 counts that element's sites, in the structure's order.", "Our list of phases has no other structure of this formula, so none was compared.", "Nearly all the compounds of At from which the hull is built are copies of like elements' compounds, so a missing competing phase is likelier than usual.", "Spin–orbit coupling, left out unless a result names it, is strong in At. In our r²SCAN tests it raised four astatides' formation energies by 0.2 eV per At atom, lowered KAtF₄'s by as much, and narrowed the astatides' gaps by up to 0.9 eV.", "Astatine has no stable isotope, so this crystal is radioactive.", "The gap in r²SCAN is typically 20 to 30% too narrow, by our tests.", "With spin–orbit coupling a gap in r²SCAN is usually too narrow, so it needn't be nearer the real one than the gap without."], "values": {"formation_energy_eV_per_atom": -0.795, "energy_above_hull_meV_per_atom": 30, "band_gap_eV": 3.64, "gap_is_direct": false, "least_direct_gap_eV": 4.04, "density_g_per_cm3": 4.57, "volume_Å3_per_atom": 18.08, "magnetic_order": "none", "formation_energy_with_spin_orbit_eV_per_atom": -0.772, "band_gap_with_spin_orbit_eV": 3.33, "least_direct_gap_with_spin_orbit_eV": 3.74, "dimensions_of_bonding": 3, "is_polar": false, "nearest_neighbours_Å": {"Sr–H": 2.4, "H–At": 3.38}, "neighbours": {"Sr1": "9 H (3 at 2.41 and 6 at 2.78 Å)", "Sr2": "7 H at 2.40 to 2.92 Å and 2 At at 3.39 Å (At–Sr–At 75°) [1 more At at 3.99 Å]", "Sr3": "7 H at 2.53 to 2.78 Å and 2 At at 3.45 Å (At–Sr–At 74°) [1 more At at 4.17 Å]", "H1": "4 Sr (1 at 2.40, 1 at 2.41 and 2 at 2.53 Å)", "H2": "4 Sr (2 at 2.56, 1 at 2.63 and 1 at 2.72 Å)", "H3": "4 Sr (2 at 2.46, 1 at 2.65 and 1 at 2.78 Å)", "H4": "5 Sr (1 at 2.55, 2 at 2.78 and 2 at 2.92 Å)", "At1 and At2": "6 H at 3.38 Å and 6 Sr at 3.39 to 3.45 Å"}, "shortest_distances_of_other_pairs_Å": {"Sr–Sr": 3.74}, "lowest_mixture_of_other_formulas": [{"formula": "SrH2", "space_group": "Pnma", "share_of_atoms": 0.714, "formation_energy_eV_per_atom": -0.661, "structure_is_from": "the Materials Project"}, {"formula": "SrHAt", "space_group": "P4/nmm", "share_of_atoms": 0.286, "formation_energy_eV_per_atom": -1.232, "structure_is_by_analogy": true}], "energy_above_that_mixture_meV_per_atom": 30}, "structure": {"cell": {"a": 10.293, "c": 4.139}, "sites": [["Sr", "1a", 0, 0, 0], ["Sr", "3j", 0.3978, 0.0823, 0], ["Sr", "3k", 0.0923, 0.7148, 0.5], ["H", "3j", 0.1248, 0.2696, 0], ["H", "3j", 0.4197, 0.3566, 0], ["H", "3k", 0.0507, 0.4388, 0.5], ["H", "3k", 0.2078, 0.1003, 0.5], ["At", "1c", "1/3", "2/3", 0], ["At", "1f", "2/3", "1/3", 0.5]], "relaxed_in": "r²SCAN", "before_relaxation": {"source": "a guess, made by putting other elements into another crystal's structure, with its cell estimated from like compounds, by learned potentials and a fit to DFT's volumes", "space_group": "P-6", "cell": {"a": 10.283, "c": 4.107}, "sites": [["Sr", "1a", 0, 0, 0], ["Sr", "3j", 0.3963, 0.0808, 0], ["Sr", "3k", 0.0905, 0.7138, 0.5], ["H", "3j", 0.1258, 0.2686, 0], ["H", "3j", 0.4193, 0.3546, 0], ["H", "3k", 0.0516, 0.4384, 0.5], ["H", "3k", 0.2038, 0.0978, 0.5], ["At", "1c", "1/3", "2/3", 0], ["At", "1f", "2/3", "1/3", 0.5]]}}, "notes_on_the_results": {"notes": ["Through its 9 H, Sr1 shares faces with 5 Sr, edges with 6 Sr, and corners with 6 Sr. Through its 7 H, Sr2 shares a face with 1 Sr, edges with 8 Sr and 3 At, and corners with 4 Sr and 2 At. Through its 7 H, Sr3 shares edges with 10 Sr and 3 At, and corners with 2 Sr and 2 At. Through its 6 H, each At shares faces with 2 At, edges with 9 Sr, and corners with 6 Sr.", "The formation energy is relative to fcc Sr (ferromagnetic in r²SCAN, unlike the real metal; the moments lower that metal by about 8 meV per Sr atom), H₂ molecules and solid At₂ (a calculated form, as the solid has never been made).", "The relaxed crystal is itself among the listed phases, one built by analogy with a form of Sr₇H₁₂Br₂.", "No moments survive from a start with parallel spins.", "The band gap is indirect, from M to H. The least direct gap lies at a point near k = (0.25, 0.08, 0). Here k is in the reciprocal axes of the conventional cell."]}, "run_times": {"relaxation_and_ground_state": ["The learned potential PET-MAD, first guess at the structure, which DFT may not use (21 atoms): 12 s on 4 vCPUs (Intel Xeon).", "Our DFT code, r²SCAN single point, 3 runs (21 atoms): from 6 s (20 k-points) to 47 s (54 k-points, spin-polarised) on 4 vCPUs, summing to 88 s.", "Our DFT code, r²SCAN relaxation (21 atoms, 54 k-points, 6 steps): 38 s on 16 vCPUs (Intel Xeon).", "Our DFT code, r²SCAN single point with band energies, 2 runs (21 atoms, 54 k-points): 21 s (bands at 37 k-points) and 23 s (bands at 36 k-points) on 16 vCPUs (Intel Xeon).", "Our DFT code, r²SCAN+SOC single point with band energies, 2 runs (21 atoms, 20 k-points): 2.0 min (bands at 11 k-points) and 8.2 min (with a search for the band edges over many further k-points) on 16 vCPUs (Intel Xeon).", "Together these used 3.2 vCPU-hours."]}}